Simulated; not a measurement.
{"formula": "Cs2HgSn3Se8", "space_group": "P2_12_12_1", "property": "the gap and the moments in a hybrid functional", "method": {"name": "a hybrid functional, starting from the crystal as relaxed in r²SCAN+rVV10", "program": "dft", "settings": {"hybrid": "r2SCANh"}, "run_in": "r²SCANh", "as_run": ["The DFT code calculated the crystal as relaxed in r²SCAN+rVV10, with no atom moved, in r²SCANh, which has 10% exact exchange at every range, with the rest of exchange and correlation from r²SCAN."], "in_general": "Bands and any moments are made self-consistent in the hybrid from the ground state's magnetic order, with atoms held and without spin–orbit coupling. The less a crystal screens, the more exact exchange it needs. In our tests against 125 nonmagnetic solids' measured gaps, HSE06 was mostly nearer where PBE0 gave under 5 eV, which averaged 0.5 too wide. PBE0 was nearer above. Beyond 6.5 eV both fell short. The DFT code gives the levels and the moments, and our own scripts find the band edges among them."}, "notes": ["The DFT code calculated the crystal as relaxed in r²SCAN+rVV10, with no atom moved, in r²SCANh, which has 10% exact exchange at every range, with the rest of exchange and correlation from r²SCAN."], "values": {"band_gap_by_r²SCANh_in_eV": 1.94}, "structure": {"cell": {"a": 7.962, "b": 12.639, "c": 18.569}, "sites": [["Cs", "4a", 0.2394, 0.1851, 0.1577], ["Cs", "4a", 0.2493, 0.119, 0.5487], ["Hg", "4a", 0.016, 0.9972, 0.3464], ["Sn", "4a", 0.0091, 0.4787, 0.6537], ["Sn", "4a", 0.2329, 0.4245, 0.9843], ["Sn", "4a", 0.2396, 0.4425, 0.3237], ["Se", "4a", 0.0068, 0.117, 0.9494], ["Se", "4a", 0.0144, 0.1077, 0.7379], ["Se", "4a", 0.0263, 0.8744, 0.2286], ["Se", "4a", 0.0357, 0.8666, 0.4594], ["Se", "4a", 0.2359, 0.6347, 0.1593], ["Se", "4a", 0.2347, 0.6236, 0.955], ["Se", "4a", 0.2393, 0.8584, 0.8509], ["Se", "4a", 0.2428, 0.6419, 0.354]], "relaxed_in": "r²SCAN+rVV10", "starting_structure": "a measured one from the Crystallography Open Database"}, "notes_on_the_results": {"notes": ["Band gap (r²SCANh): 1.94 eV, direct, at Γ. r²SCAN+rVV10's own gap is 1.40 eV, and direct."]}, "run_times": {"this_calculation": ["r²SCANh single point with band energies (56 atoms, 4 k-points, bands at 1 k-point): 4.3 min on 32 vCPUs (AMD EPYC)."]}}